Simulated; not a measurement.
{"series": "Reductive elimination of H–Me from MHMe, in the gas", "what_changes": "the central atom, M", "about": "These values are gathered from the members' own records, and the series may have further members that aren't given here. A pair of members is compared in the methods that have both. The methods disagree on it if two put it in opposite orders, each by more than any stated margin, and it's otherwise too close to tell if one is within that margin. Signs are counted likewise. A percentage is null where the mean size is within the margin. Agreement between methods doesn't show that they're right.", "quantities": [{"quantity": "the reaction's enthalpy at 298 K, in kJ/mol", "methods_and_checks": ["Single points, in Gaussian bases, on PBE0-D3(BJ) structures, with shared vibrational and spin–orbit terms. CCSD(T) is in a triple-zeta basis, with MP2's correction to quadruple zeta. A member may never have been made. The check that follows covers only the members that are marked as within it. On 16 measured enthalpies of reductive elimination (of H2, CH4, SiH4 or a halogen, mostly from groups 13 and 14), ωB97M-V is off by a mean of 11 kJ/mol (3.7%), and passes the marks that were set beforehand."], "members": [{"member": "ZnHMe", "ωB97M-V": -34.9, "PBE0-D3(BJ)": -34.3, "r²SCAN-D4": -20.0, "ωB97M(2)": -33.1, "CCSD(T)": -27.0}, {"member": "SeHMe", "ωB97M-V": 134.8, "PBE0-D3(BJ)": 147.8, "r²SCAN-D4": 145.7, "ωB97M(2)": 142.8, "CCSD(T)": 137.3}, {"member": "TeHMe", "note": "Te has a degenerate ground state, whose spin–orbit lowering (about 27 kJ/mol to first order) is treated only roughly, and may be missed in part or wholly. Every method shares that error.", "ωB97M-V": 53.3, "PBE0-D3(BJ)": 66.2, "r²SCAN-D4": 59.3, "ωB97M(2)": 61.5, "CCSD(T)": 58.3}], "agreement": {"margin": 4.0, "all methods": {"on_each_member's_sign": {"agree": 3, "disagree": 0}, "on_each_pair's_order": {"agree": 3, "disagree": 0}}, "PBE0-D3(BJ) against ωB97M-V": {"on_each_member's_sign": {"agree": 3, "disagree": 0}, "on_each_pair's_order": {"agree": 3, "disagree": 0}, "mean_difference": 8.83, "mean_absolute_difference_as_percent_of_the_mean_size": 11.9, "mean_absolute_difference_in_changes_between_members_as_percent_of_their_mean_size": 7.3}, "r²SCAN-D4 against ωB97M-V": {"on_each_member's_sign": {"agree": 3, "disagree": 0}, "on_each_pair's_order": {"agree": 3, "disagree": 0}, "mean_difference": 10.6, "mean_absolute_difference_as_percent_of_the_mean_size": 14.3, "mean_absolute_difference_in_changes_between_members_as_percent_of_their_mean_size": 5.2}, "ωB97M(2) against ωB97M-V": {"on_each_member's_sign": {"agree": 3, "disagree": 0}, "on_each_pair's_order": {"agree": 3, "disagree": 0}, "mean_difference": 6.0, "mean_absolute_difference_as_percent_of_the_mean_size": 8.1, "mean_absolute_difference_in_changes_between_members_as_percent_of_their_mean_size": 3.8}, "CCSD(T) against ωB97M-V": {"on_each_member's_sign": {"agree": 3, "disagree": 0}, "on_each_pair's_order": {"agree": 3, "disagree": 0}, "mean_difference": 5.13, "mean_absolute_difference_as_percent_of_the_mean_size": 6.9, "mean_absolute_difference_in_changes_between_members_as_percent_of_their_mean_size": 3.2}}}]}